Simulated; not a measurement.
{"material": "A free film of polar orthorhombic (Pca2₁) HfO2 with (111) faces, 5 layers of cations thick, at its crystal's own lattice, with 1 × (H2O taken up) on each face of the cell", "series": ["A free film of polar orthorhombic (Pca2₁) HfO2 with (111) faces, 5 layers of cations thick, at its crystal's own lattice, with both faces ended alike. What changes is the ending.", "A free film of HfO2 with faces that come from the fluorite cube's {111}, 5 layers of cations thick, at its crystal's own lattice, with 1 × (H2O taken up) on each face of the cell. What changes is the phase and its face.", "A free film of a compound in the phase polar orthorhombic (Pca2₁) with (111) faces, 5 layers of cations thick, at its crystal's own lattice, with 1 × (H2O taken up) on each face of the cell. What changes is the compound.", "A free film of polar orthorhombic (Pca2₁) HfO2 with (111) faces, 5 layers of cations thick, at its crystal's own lattice, with n × (H2O taken up) on each face of the cell. What changes is the number n.", "A free film of polar orthorhombic (Pca2₁) HfO2 with (111) faces, 5 layers of cations thick, at its crystal's own lattice, with 1 × (H2O taken up) on each face of the cell. What changes is what cancels the polarisation's bound charge."], "method": "Plane-wave PAW DFT in VASP 6.6.1, with static nuclei and a 600 eV cutoff, on a neutral periodic film of Hf20O42H4 with 14 Å of vacuum and a dipole correction. It was cut from the crystal's r²SCAN+rVV10 structure (indexed on a cell of 5.225, 5.015 and 5.038 Å at 90.0°, 90.0° and 90.0°), with a face of 7.108 × 7.242 Å at 60.8°. Energies are on a 1×2 k-mesh that is shifted off Γ. Levels are on a 2×2 one with Γ, which can miss a band's edge, and so are HSE06's energies, as differences from r²SCAN+rVV10's. One-shot HSE06 is HSE06's energy and levels on r²SCAN+rVV10's orbitals, without self-consistency. There is no vibrational energy, substrate or electrode. The learned potential PET-MAD, with an electrostatic term of ours, relaxed 906 arrangements of a face on 1 cut of the crystal, with the inside held, and then 48 whole films. It also relaxed 1 start made from the forms that like films take at another thickness or strain, in a smaller cell or in a like compound. With steps from PET-MAD, r²SCAN+rVV10 relaxed 3 structures, and this is the lowest that keeps the phase. The others ended +0.00 and +0.14 eV from it. No larger cell was searched, and no other phase unless this film or a like one fell into it. Every atom was free, with no symmetry. The other functionals' values are single points on that structure and on its crystal's. By our own marks, a film keeps its phase if at most a twentieth of its middle layers' bonds break, as few are new, and as vectors they lie within 0.35 Å of the crystal's on average. A bond that moves by over 1.2 Å counts as broken.", "known_errors": ["r²SCAN+rVV10's adsorption energies of water, with no vibrations, against 10 heats measured on oxides' powders: 39% off on average (our mark is 25%), and 10 are too large in size; the changes between them are 59% off (mark 50%), and 26 of 33 go the right way. This missed our marks.", "r²SCAN+rVV10's adsorption energies of water and ammonia, with no vibrations, against 6 from thermal desorption off single faces of TiO2 and MgO: 24% off on average (our mark is 25%), and 5 are too large in size; the changes between them are 40% off (mark 50%), and 6 of 6 go the right way. This met our marks.", "r²SCAN+rVV10's surface energies with water, against 7 measured on powders: 62% off on average (our mark is 25%), and 0 are too large in size; the changes between them are 92% off (mark 50%), and 13 of 17 go the right way. This missed our marks.", "The crystals' ionisation energies in HSE06, one-shot or self-consistent, against 9 from photoemission on oxides and GaN: 7% off on average (our mark is 10%), and 3 are too large in size; the changes between them are 71% off (mark 50%), and 24 of 27 go the right way. This missed our marks.", "A search with twice the effort, from another seed, found a lower form, by over 0.02 J/m², in 3 of 34 films with an ending or moved ions that keep their phase. The largest gain was 0.09 J/m², or 8% of their mean surface energy.", "The records give the forms so found, but a film with no such start may have missed as much.", "With hydrogen on the faces, the levels depend on which of several nearly tied arrangements is lowest. In 33 of our first 94 watered films with several forms, those within 0.1 eV of each other differed by over 0.5 eV in the vacuum's step, and by up to 1.9 eV, or 30% of an ionisation energy.", "In PBEsol, Quantum ESPRESSO's energies for each area differ from VASP's by 1.1% on average, in 82 of our bare films.", "On average over the 348 of our bare HfO2 films that had both, one-shot HSE06 differs from self-consistent HSE06 by 0.3% in the energy for each area, +0.05 eV (+0.6%) in the ionisation energy and +0.13 eV (+2.5%) in the gap.", "Another code, our DFT code, with its own PAW files, puts the polar, antipolar and tetragonal crystals' r²SCAN+rVV10 energies over the monoclinic's within 2.1 meV per cation of VASP's, and within 3.5%."], "doubts": ["Some of these results are doubtful; see the notes after them."], "thickness_at_the_crystal's_density_nm": 1.47, "r²SCAN+rVV10_phase": "Of the 53 bonds that its middle has as cut, it has broken 0, and it has made 0 new. As vectors they lie 0.12 Å from the crystal's. The coordination there is 6.6. So it keeps its phase.", "energies": {"about": "The film's energy over that of its crystal and the gases, for the area of its two faces, so it's their mean. The cell takes up 2 H2O, as free molecules at 0 K.", "excess_energy_J_per_m2": {"r²SCAN+rVV10": 1.131, "r²SCAN": 0.92, "PBEsol": 0.844, "LDA": 0.936, "one-shot HSE06": 0.831, "spread_as_percent_of_the_main_value": 27}, "the_compound's_usual_phase": "monoclinic (P2₁/c)", "the_film's_energy_over_that_phase's_crystal_and_the_gases_meV_per_cation": {"r²SCAN+rVV10": 361.8, "r²SCAN": 319.6, "PBEsol": 296.7, "LDA": 311.1, "one-shot HSE06": 304.9}, "its_own_crystal's_part_of_that_meV_per_cation": {"r²SCAN+rVV10": 44.8, "r²SCAN": 61.7, "PBEsol": 60.0, "LDA": 48.6, "one-shot HSE06": 71.9}, "coverage": "2.23 × (H2O taken up) per nm²", "energy_of_the_change_from_the_bare_film_eV": {"for": "each (H2O taken up)", "r²SCAN+rVV10": -1.772, "r²SCAN": -1.631, "PBEsol": -1.62, "LDA": -2.053, "one-shot HSE06": -1.473, "methods_agree_on_the_sign": "yes"}}, "r²SCAN+rVV10_stress": {"about": "The film's stress beyond its crystal's, as the mean of its two faces. It's positive where a face would shrink, and x is along the cell's first axis.", "excess_stress_N_per_m": {"xx": 1.17, "yy": 1.42, "xy": 0.23}}, "r²SCAN+rVV10_polarisation": {"the_crystal's_bound_charge_by_formal_charges": "0.91 e on each face of the cell (33 μC/cm²), positive on the bottom", "cations'_mean_shift_against_the_anions_along_x_y_and_the_normal_A": {"in_the_crystal": [0.204, -0.114, -0.168], "in_the_film's_middle": [0.188, -0.093, -0.06]}, "about_that_shift": "The film's is the crystal's, plus the mean change in each middle cation's offset from the centre of the 8 anions that are its nearest in the unstrained crystal. ", "that_shift_in_the_middle_along_the_crystal's_as_percent_of_it": 71}, "levels_eV": {"the_top's_vacuum_over_the_bottom's": {"r²SCAN+rVV10": 2.06, "r²SCAN": 2.06, "PBEsol": 1.89, "LDA": 1.88}, "about_the_edges": "Against the vacuum beside each face. The film's own edges are its last filled and first empty levels, wherever in the film they lie. The crystal's edges are those of the bulk, placed by the mean potential at the middle layers' cations, so they leave out surface states and confinement.", "the_film's_own_edges": {"r²SCAN+rVV10": {"top": {"ionisation_energy": 7.28, "electron_affinity": 3.92}, "bottom": {"ionisation_energy": 5.23, "electron_affinity": 1.87}, "gap": 3.36}, "one-shot HSE06": {"top": {"ionisation_energy": 8.04, "electron_affinity": 3.43}, "bottom": {"ionisation_energy": 5.98, "electron_affinity": 1.38}, "gap": 4.6}}, "the_crystal's_edges": {"r²SCAN+rVV10": {"top": {"ionisation_energy": 8.35, "electron_affinity": 3.38}, "bottom": {"ionisation_energy": 6.3, "electron_affinity": 1.32}, "gap": 4.98}, "one-shot HSE06": {"top": {"ionisation_energy": 9.1, "electron_affinity": 2.87}, "bottom": {"ionisation_energy": 7.05, "electron_affinity": 0.82}, "gap": 6.23}}, "change_in_the_crystal's_ionisation_energy_from_the_bare_film_as_the_faces'_mean": {"r²SCAN+rVV10": -0.08, "one-shot HSE06": -0.07, "methods_agree_on_the_sign": "yes"}}, "r²SCAN+rVV10_structure": {"about": "Coordinations are Hoppe's effective ones, with their weighted bond lengths. An anion's charge is Bader's, with its hydrogens'. A face's anions are those down to 1.2 Å under its outer layer of cations.", "space_group_within_0.05_A": "P1", "its_cut_leaves_two_like_faces": false, "the_crystal": {"coordination": 6.8, "bond_A": 2.131, "bader_charge_e": 2.67, "anions": ["4 O on 3 cations at 2.10 Å, -1.32 e", "4 O on 4 cations at 2.17 Å, -1.34 e"]}, "layers_of_cations_from_the_top": {"coordination": [6.0, 6.5, 6.6, 6.7, 5.9], "bond_A": [2.112, 2.121, 2.121, 2.123, 2.106], "bader_charge_e": [2.65, 2.66, 2.66, 2.66, 2.65]}, "spacings_between_them_A": [2.953, 2.97, 2.966, 2.903], "their_changes_from_the_crystal's_percent": [0.5, 1.1, 0.9, -1.2], "each_face's_anions_and_any_foreign_ones_inside": {"top": ["1 O on 2 cations at 1.99 Å, -1.26 e", "4 O on 3 cations at 2.12 Å, -1.32 e", "2 O on 4 cations at 2.18 Å, -1.33 e", "1 OH on 1 cation at 2.01 Å, -0.64 e", "1 OH on 2 cations at 2.12 Å, -0.67 e"], "bottom": ["1 O on 2 cations at 2.06 Å, -1.32 e", "4 O on 3 cations at 2.12 Å, -1.32 e", "2 O on 4 cations at 2.16 Å, -1.34 e", "1 OH on 1 cation at 2.03 Å, -0.66 e", "1 OH on 2 cations at 2.15 Å, -0.69 e"]}, "cell_A": [[7.108, 0.0, 0.0], [3.538, 6.319, 0.0], [0.0, 0.0, 30.8]], "fractional_positions": {"H": "0.5726 0.3657 0.7730; 0.3122 0.3330 0.7490; 0.2724 0.9147 0.2601; 0.5712 0.8172 0.2270", "O": "0.4388 0.4581 0.7587; 0.2447 0.2607 0.7323; 0.7360 0.9553 0.7217; 0.3012 0.8644 0.7141; 0.8112 0.3166 0.7136; 0.1330 0.6412 0.6944; 0.6655 0.6739 0.6743; 0.5120 0.2664 0.6622; 0.1291 0.1797 0.6602; 0.9283 0.9535 0.6347; 0.3989 0.6366 0.6240; 0.9807 0.5408 0.6205; 0.4710 0.9903 0.6191; 0.8024 0.3328 0.5963; 0.3269 0.3540 0.5761; 0.7830 0.8698 0.5673; 0.1802 0.9463 0.5643; 0.5871 0.6392 0.5379; 0.0562 0.3279 0.5276; 0.6407 0.2293 0.5233; 0.1291 0.6765 0.5231; 0.4591 0.0205 0.5007; 0.9880 0.0387 0.4812; 0.4385 0.5525 0.4692; 0.8404 0.6365 0.4681; 0.2455 0.3253 0.4415; 0.7192 0.0106 0.4325; 0.3035 0.9074 0.4285; 0.7876 0.3646 0.4268; 0.1198 0.7077 0.3959; 0.6481 0.7235 0.3843; 0.1047 0.2320 0.3755; 0.4933 0.3174 0.3718; 0.8936 0.0361 0.3490; 0.3881 0.6843 0.3335; 0.9614 0.5771 0.3331; 0.4448 0.0373 0.3316; 0.7778 0.3837 0.2990; 0.2989 0.3815 0.2849; 0.7792 0.9126 0.2831; 0.1328 0.9980 0.2767; 0.5139 0.7655 0.2492", "Hf": "0.9786 0.9895 0.6979; 0.4697 0.5377 0.6975; 0.4670 0.0146 0.6912; 0.9873 0.4611 0.6907; 0.6536 0.6729 0.6030; 0.6405 0.1692 0.6022; 0.1407 0.2121 0.5951; 0.1263 0.7048 0.5934; 0.3182 0.3582 0.5055; 0.3081 0.8457 0.5034; 0.7956 0.9024 0.5017; 0.7837 0.3939 0.4974; 0.9776 0.0467 0.4123; 0.9664 0.5320 0.4073; 0.4615 0.5845 0.4025; 0.4493 0.0709 0.4008; 0.0814 0.7734 0.3163; 0.1194 0.2567 0.3100; 0.6424 0.7206 0.3098; 0.6093 0.2182 0.3097"}}, "notes_on_the_results": {"doubts": ["By formal charges, the crystal's polarisation and any moved ions leave over 11 μC/cm² on each face. So its energy and stress include those of the field and the changed polarisation throughout it, and aren't its faces' own."]}, "run_times": ["a crystal's r²SCAN+rVV10 relaxation in VASP, with steps from PET-MAD, 6 runs (12 atoms): 264 to 519 s each on 8 vCPUs (AMD EPYC).", "a search of the faces with the learned potential PET-MAD, 5 runs (60 to 66 atoms): 342 to 862 s each on 16 vCPUs (AMD EPYC, Intel Xeon).", "a film's r²SCAN+rVV10 relaxation in VASP, with steps from PET-MAD, 7 runs (60 to 66 atoms): 630 to 2,146 s each on 16 vCPUs (AMD EPYC).", "relaxations with the learned potential PET-MAD, 3 runs (60 to 66 atoms): 44 to 81 s each on 8 vCPUs (AMD EPYC, Intel Xeon).", "a film's single points in VASP, in r²SCAN+rVV10, r²SCAN, PBEsol and the LDA, with Bader's charges by critic2, 2 runs (60 to 66 atoms): 958 to 1,207 s each on 16 vCPUs (AMD EPYC, Intel Xeon).", "a film's one-shot HSE06 single point in VASP, after one in r²SCAN+rVV10, 2 runs (60 to 66 atoms): 1,053 to 1,384 s each on 16 vCPUs (AMD EPYC).", "a crystal's single points in VASP, in r²SCAN+rVV10, r²SCAN, PBEsol and the LDA, with Bader's charges by critic2, 2 runs (12 atoms): 207 to 257 s each on 8 vCPUs (AMD EPYC).", "a crystal's one-shot HSE06 single point in VASP, after one in r²SCAN+rVV10, 3 runs (12 atoms): 124 to 188 s each on 8 vCPUs (AMD EPYC).", "a crystal's r²SCAN+rVV10 relaxation in VASP, with steps from PET-MAD, 3 runs (12 to 24 atoms): 415 to 482 s each on 16 vCPUs (AMD EPYC).", "a crystal's single points in VASP, in r²SCAN+rVV10, r²SCAN, PBEsol and the LDA, with Bader's charges by critic2 (12 atoms): 176 s on 16 vCPUs (AMD EPYC).", "a molecule's r²SCAN+rVV10 relaxation in VASP, and its single points in the other functionals (3 atoms): 457 s on 16 vCPUs (AMD EPYC)."]}